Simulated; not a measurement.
{"formula": "Mg4Ir2InGe", "space_group": "P-6m2", "property": "relaxed structure and formation energy", "method": {"name": "r²SCAN", "program": "dft", "known_error": "On alloys and other crystals with few anions or none in our tests, it missed measured formation enthalpies by 0.05 eV per atom and volumes by 1.5% on average. Its competing phases and elements may have used any of our builds. Put on one zero, their energies agreed within 0.13 meV per atom in nine of ten, but about one magnetic run in fifty ended in another state."}, "notes": ["A learned potential took the relaxation's first steps, and DFT finished it. No distortion of lower symmetry was looked for, except any that an order of spins or orbitals brings, so the crystal may be unstable against one.", "The values with spin–orbit coupling rest on a further run, with no atom moved. All the others leave it out.", "The hull is built from a list of measured and predicted phases of these elements, in the same method. Most of those were relaxed by a learned potential and then loosely by DFT, which in a few left the potential's cell as it was.", "In our tests the cohesive energies of 22 transition metals missed by 0.4 eV per atom on average, and a compound carries its elements' errors in proportion.", "The states at the Fermi level are averaged over about 0.1 eV.", "A label such as Mg1 counts that element's sites, in the structure's order.", "Our list of phases has no other structure of this formula, so none was compared."], "structure": {"cell": {"a": 4.454, "c": 8.52}, "sites": [["Mg", "2g", 0, 0, 0.3311], ["Mg", "2h", "1/3", "2/3", 0.1714], ["Ir", "1a", 0, 0, 0], ["Ir", "1d", "1/3", "2/3", 0.5], ["In", "1e", "2/3", "1/3", 0], ["Ge", "1f", "2/3", "1/3", 0.5]], "relaxed_in": "r²SCAN", "before_relaxation": {"source": "a calculated one from the Open Quantum Materials Database", "space_group": "P-6m2", "cell": {"a": 4.491, "c": 8.557}, "sites": [["Mg", "2g", 0, 0, 0.3297], ["Mg", "2h", "1/3", "2/3", 0.1727], ["Ir", "1a", 0, 0, 0], ["Ir", "1d", "1/3", "2/3", 0.5], ["In", "1e", "2/3", "1/3", 0], ["Ge", "1f", "2/3", "1/3", 0.5]]}}, "values": {"formation_energy_eV_per_atom": -0.395, "energy_above_hull_meV_per_atom": 58, "cohesive_energy_eV_per_atom": 3.82, "band_gap_eV": 0.0, "states_at_fermi_level_per_eV_per_atom": 0.57, "unenhanced_sommerfeld_coefficient_mJ_per_K2_per_mol_of_atoms": 1.35, "density_g_per_cm3": 7.59, "volume_Å3_per_atom": 18.29, "magnetic_order": "none", "formation_energy_with_spin_orbit_eV_per_atom": -0.389, "band_gap_with_spin_orbit_eV": 0.0, "states_at_fermi_level_with_spin_orbit_per_eV_per_atom": 0.54, "dimensions_of_bonding": 3, "is_polar": false, "nearest_neighbours_Å": {"Ir–Ge": 2.57, "Ir–In": 2.57, "Mg–Ir": 2.8}, "neighbours": {"Mg1": "4 Ir (1 at 2.82 and 3 at 2.95 Å), 4 Mg (1 at 2.88 and 3 at 2.91 Å) and 3 Ge at 2.95 Å", "Mg2": "4 Ir (1 at 2.80 and 3 at 2.96 Å), 4 Mg (3 at 2.91 and 1 at 2.92 Å) and 3 In at 2.96 Å", "Ir1": "3 In at 2.57 Å and 8 Mg (2 at 2.82 and 6 at 2.96 Å)", "Ir2": "3 Ge at 2.57 Å and 8 Mg (2 at 2.80 and 6 at 2.95 Å)", "In": "3 Ir at 2.57 Å and 6 Mg at 2.96 Å", "Ge": "3 Ir at 2.57 Å and 6 Mg at 2.95 Å"}, "lowest_mixture_of_other_formulas": [{"formula": "Mg2IrGe", "space_group": "P6_3/mmc", "share_of_atoms": 0.5, "formation_energy_eV_per_atom": -0.527, "structure_is_from": "OQMD"}, {"formula": "Mg2IrIn", "space_group": "P6_3/mmc", "share_of_atoms": 0.5, "formation_energy_eV_per_atom": -0.379, "structure_is_from": "OQMD"}], "energy_above_that_mixture_meV_per_atom": 58}, "notes_on_the_results": {"notes": ["The formation energy is relative to hcp Mg, fcc Ir, tetragonal In and diamond Ge.", "No lower state came from starting with parallel or opposed spins."]}, "run_times": {"relaxation_and_ground_state": ["The learned potential PET-MAD, first guess at the structure, which DFT may not use (8 atoms): 12 s on 4 vCPUs (AMD EPYC).", "r²SCAN single point, 7 runs: from 8 s (8 atoms, 256 k-points, light settings) to 21 s (16 atoms, 128 k-points, spin-polarised, light settings) on 4 vCPUs (AMD EPYC), summing to 1.7 min.", "r²SCAN single point, 2 runs (16 atoms, 128 k-points, spin-polarised, light settings): 14 s each on 16 vCPUs (AMD EPYC).", "r²SCAN relaxation (8 atoms, 405 k-points, 5 steps): 18 s on 4 vCPUs (AMD EPYC).", "r²SCAN single point with band energies (8 atoms, 405 k-points, bands at 147 k-points): 23 s on 4 vCPUs (AMD EPYC).", "r²SCAN single point with density of states (8 atoms, 196 k-points, 1,568-point k-mesh for the density of states): 23 s on 4 vCPUs (AMD EPYC).", "r²SCAN+SOC single point with density of states (8 atoms, 196 k-points, 1,568-point k-mesh for the density of states): 22 s on 16 vCPUs (AMD EPYC).", "Together these used 25 vCPU-minutes."]}}